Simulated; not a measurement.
{"material": "amorphous SiO₂/largely crystalline HfO₂ with an oxide layer of 75% W and 25% Lu", "family": "dipole layers between amorphous silica and largely crystalline hafnia", "design": {"dopant": "Lu", "codopant": "W", "share": 75}, "added_cations_1e14_per_cm2": {"Lu": 1.81, "W": 5.44}, "method": "Learned potentials made this structure. NEP89 quenched the two films, and PET-MAD relaxed them, and then, with every mass set to 25 u, melted the middle of the stack at 5000 K, held it at 3200 K for 4.5 ps, cooled it to 1400 K in 9 ps and then to 100 K, and relaxed it. r²SCAN at 500 eV (PAW, Γ point, dipole correction) then relaxed it for up to 12 steps, towards 0.12 eV/Å. Atoms tagged 0 stayed where the potentials put them, and those tagged 2 moved as one body. The undoped stacks' and crystalline oxides' values were calculated beforehand in the DFT code, with the same PAW files. A threshold shift is the vacuum step of a blank, which is the same stack with a layer of HfO₂, less this stack's.", "check_against_measurements": "This method missed its check: for six elements, differences between mean shifts were 0.32 V off, where 0.25 was allowed and predicting no change gives 0.44. That supports a large change's direction, and not its size. The other quantities are unchecked. No measured shift was compared for Lu. No measured shift was compared for W.", "limits": "There is no silicon channel, gate metal or fixed charge, and the layer was put at the interface by hand. The potentials have no explicit long-range electrostatics. PET-MAD's energies favour large dipoles more than r²SCAN's do, so it probably exaggerates differences between layers. The slab's free faces can set its gap. The melt's height is fixed by an assumed volume for each oxide, which the added thickness mostly repeats.", "note": "This is one small glass. Its step scatters from glass to glass by 0.6 to 1.2 V, depending on the layer, so only the mean of many is a prediction. A state's shares are as the DFT code divides it among the atoms, and another division would give other shares.", "zero_of_the_shifts": "The blank only adds HfO₂ to HfO₂, which should shift nothing, yet its vacuum step lies 0.26 ± 0.05 V from that of the stack with no layer, for an unknown cause. So the zero of these shifts is unsure by about that much, and those from the blank were mostly more negative than the measured ones. This layer's mean shift is negative from the blank and positive from the stack with no layer, so the calculation doesn't show which way it moves a threshold.", "threshold_shift_of_all_cells_V": {"mean": -0.038, "standard_error": 0.074, "cells": 126, "mean_from_the_stack_with_no_layer": 0.243}, "r2SCAN": {"vacuum_step_hafnia_less_silica_eV": -2.054, "slab_gap_eV": 2.659, "highest_filled_state_shares": {"Si": 0.04, "O": 0.9, "Hf": 0.0, "W": 0.0, "Lu": 0.06}, "lowest_empty_state_shares": {"Si": 0.02, "O": 0.39, "Hf": 0.03, "W": 0.56, "Lu": 0.0}, "threshold_shift_V": 1.092, "largest_force_left_eV_per_angstrom": 0.096, "dopants": {"Lu": {"effective_coordination_number": 5.22, "oxygen_bond_angstrom": 2.176, "share_of_its_oxygens_on_Si": 0.27, "share_of_its_oxygens_on_Hf": 0.27}, "W": {"effective_coordination_number": 4.31, "oxygen_bond_angstrom": 1.809, "share_of_its_oxygens_on_Si": 0.35, "share_of_its_oxygens_on_Hf": 0.35}}, "Si_O_Si_bridges": 42, "oxygens_on_one_Si": 12, "O_O_bonds": 0}, "structure_from_the_learned_potentials": {"cell_angstrom": [10.5, 10.5, 30.0], "elements": "Si O Si O O Si Si O Si O O O O Si O Si O O O O Si O Si O O Si Si Si O O O O Si O O Si O O O Si O O O Si O Si O O O O O O O Si Si O O O O O O O Si Si Si O Si O O Si O O Hf Hf Hf Hf Hf O O O Hf Hf O Hf Hf O O O O O O Hf O O O O O O Hf Hf O Hf O O O O O O Hf O O O Hf O Hf O Hf Hf O O O O O Hf O Hf O O O O O Hf Hf O Hf Hf O O O O O O O O O O W O O O O O W Lu O O Lu O O W O W O O O O W O O O O O W", "tags": "11110010100100000000010111100001010100101010001010110011000111111111001122212222211122112112121211111212111212122212112122121212122112212111212211111111111111111111111111111", "positions_angstrom": [[6.975, 4.751, 8.916], [4.754, 2.419, 12.236], [1.002, 0.634, 11.8], [1.129, 9.699, 12.608], [0.617, 8.298, 5.596], [5.634, 7.336, 8.276], [3.951, 3.986, 9.559], [6.863, 6.361, 8.726], [8.571, 9.288, 10.787], [8.092, 10.269, 7.672], [0.619, 5.64, 5.731], [4.773, 8.054, 9.478], [3.835, 1.949, 5.105], [0.667, 4.243, 6.561], [4.625, 6.351, 7.45], [8.202, 0.136, 6.077], [4.425, 3.103, 7.347], [7.179, 9.641, 5.265], [0.771, 4.534, 8.16], [8.822, 2.155, 8.306], [4.677, 1.736, 8.185], [5.553, 4.265, 9.444], [8.435, 2.931, 6.939], [2.206, 8.948, 9.681], [5.565, 5.994, 12.413], [4.178, 8.976, 13.195], [3.992, 1.076, 11.87], [1.352, 7.004, 6.191], [7.817, 1.752, 5.954], [5.42, 7.312, 5.104], [9.778, 3.491, 6.239], [9.829, 8.781, 9.806], [3.579, 0.453, 5.748], [10.306, 4.485, 11.548], [2.006, 3.444, 6.129], [3.714, 8.964, 10.332], [9.753, 10.49, 5.597], [1.272, 7.04, 7.825], [3.616, 8.303, 11.826], [5.799, 8.831, 5.67], [4.252, 10.5, 10.581], [2.869, 7.014, 5.643], [2.39, 1.411, 11.889], [7.788, 0.97, 8.72], [6.238, 1.427, 8.509], [0.658, 9.84, 6.093], [8.063, 4.376, 10.077], [2.009, 0.063, 5.539], [3.091, 4.973, 8.573], [0.725, 9.852, 7.702], [7.951, 0.177, 10.151], [6.338, 10.366, 15.881], [3.978, 0.544, 7.326], [3.627, 3.347, 5.951], [1.042, 5.524, 11.782], [0.62, 0.419, 10.233], [5.976, 8.555, 7.263], [4.214, 4.76, 5.352], [7.401, 4.099, 7.462], [3.372, 4.426, 10.941], [7.497, 8.123, 11.304], [3.848, 2.318, 9.47], [8.693, 4.432, 11.566], [1.674, 5.721, 8.777], [9.323, 2.256, 13.442], [5.722, 8.463, 13.376], [0.725, 9.565, 9.312], [1.398, 6.1, 10.301], [4.566, 9.791, 5.187], [4.319, 6.324, 5.847], [10.424, 1.558, 12.561], [2.006, 5.13, 12.965], [6.814, 4.424, 23.364], [9.402, 2.671, 24.463], [4.151, 9.673, 24.456], [2.546, 4.634, 19.236], [9.404, 9.67, 24.46], [8.255, 0.924, 24.888], [5.405, 6.172, 22.88], [2.683, 6.173, 23.075], [1.568, 4.424, 23.367], [5.21, 5.986, 20.8], [6.571, 4.436, 21.29], [0.394, 2.711, 20.686], [9.401, 6.169, 24.462], [5.445, 4.426, 24.839], [1.104, 7.944, 21.129], [1.396, 4.499, 21.248], [0.195, 7.926, 24.829], [3.915, 9.005, 19.31], [6.872, 2.744, 19.216], [1.568, 7.924, 23.359], [1.061, 9.64, 19.154], [8.253, 4.424, 24.891], [1.962, 8.129, 17.167], [0.194, 4.419, 24.837], [0.232, 6.957, 12.265], [1.273, 0.941, 21.302], [8.194, 7.162, 16.082], [2.149, 7.99, 19.223], [0.964, 0.087, 15.701], [6.817, 7.919, 23.361], [1.385, 4.337, 16.699], [2.68, 2.676, 23.079], [6.711, 0.874, 21.205], [1.555, 2.953, 19.162], [3.477, 6.505, 19.964], [0.156, 2.666, 22.881], [5.455, 2.686, 20.776], [7.935, 6.17, 23.069], [6.181, 7.945, 21.022], [5.402, 2.682, 22.88], [6.818, 0.924, 23.361], [2.68, 9.674, 23.068], [0.024, 9.918, 20.707], [5.444, 0.925, 24.828], [7.784, 0.857, 19.417], [5.076, 9.907, 20.704], [8.254, 7.916, 24.888], [1.108, 6.136, 19.086], [7.93, 2.675, 23.074], [3.004, 7.927, 24.886], [9.474, 1.321, 20.31], [4.151, 2.675, 24.465], [4.13, 4.131, 20.452], [1.565, 0.923, 23.361], [8.825, 7.036, 20.632], [3.004, 0.922, 24.887], [8.65, 6.408, 18.022], [0.153, 9.675, 22.875], [5.445, 7.924, 24.832], [7.584, 7.847, 19.328], [7.89, 4.637, 18.849], [3.004, 4.427, 24.896], [4.153, 6.174, 24.465], [10.471, 6.059, 20.771], [5.404, 9.669, 22.872], [6.279, 9.956, 19.047], [6.409, 6.03, 19.233], [9.442, 4.304, 20.171], [0.16, 6.169, 22.882], [3.974, 4.533, 17.735], [0.194, 0.919, 24.835], [7.927, 9.671, 23.079], [6.969, 8.108, 17.35], [6.725, 4.835, 16.914], [8.038, 0.206, 15.864], [8.133, 5.724, 12.351], [4.509, 4.699, 14.983], [6.827, 6.519, 14.745], [8.339, 3.136, 12.521], [3.519, 10.258, 16.511], [6.881, 7.045, 12.892], [5.068, 9.105, 17.399], [3.224, 8.574, 14.448], [9.206, 3.705, 17.431], [4.027, 4.327, 12.817], [8.432, 1.182, 14.351], [0.661, 8.214, 14.739], [10.332, 8.4, 13.199], [8.743, 9.51, 19.7], [2.152, 9.336, 15.828], [8.675, 7.85, 13.899], [10.067, 3.111, 14.64], [4.209, 1.143, 20.61], [4.614, 7.058, 16.71], [10.277, 4.218, 16.106], [9.749, 5.828, 15.594], [8.908, 9.178, 16.015], [9.225, 9.67, 12.233], [8.33, 1.068, 17.379], [4.241, 0.073, 13.15], [5.029, 5.334, 16.531]]}, "structure_after_r2SCAN": {"cell_angstrom": [10.5, 10.5, 30.0], "elements": "Si O Si O O Si Si O Si O O O O Si O Si O O O O Si O Si O O Si Si Si O O O O Si O O Si O O O Si O O O Si O Si O O O O O O O Si Si O O O O O O O Si Si Si O Si O O Si O O Hf Hf Hf Hf Hf O O O Hf Hf O Hf Hf O O O O O O Hf O O O O O O Hf Hf O Hf O O O O O O Hf O O O Hf O Hf O Hf Hf O O O O O Hf O Hf O O O O O Hf Hf O Hf Hf O O O O O O O O O O W O O O O O W Lu O O Lu O O W O W O O O O W O O O O O W", "tags": "11110010100100000000010111100001010100101010001010110011000111111111001122212222211122112112121211111212111212122212112122121212122112212111212211111111111111111111111111111", "positions_angstrom": [[7.006, 4.761, 8.915], [4.965, 2.507, 12.079], [1.171, 0.781, 11.706], [1.273, 9.826, 12.485], [0.617, 8.298, 5.596], [5.634, 7.336, 8.276], [3.98, 3.996, 9.519], [6.863, 6.361, 8.726], [8.672, 9.398, 10.812], [8.092, 10.269, 7.672], [0.619, 5.64, 5.731], [4.807, 8.053, 9.477], [3.835, 1.949, 5.105], [0.667, 4.243, 6.561], [4.625, 6.351, 7.45], [8.202, 0.136, 6.077], [4.425, 3.103, 7.347], [7.179, 9.641, 5.265], [0.771, 4.534, 8.16], [8.822, 2.155, 8.306], [4.677, 1.736, 8.185], [5.592, 4.25, 9.448], [8.435, 2.931, 6.939], [2.279, 9.013, 9.666], [5.736, 6.076, 12.361], [4.358, 9.1, 13.12], [4.173, 1.171, 11.741], [1.352, 7.004, 6.191], [7.817, 1.752, 5.954], [5.42, 7.312, 5.104], [9.778, 3.491, 6.239], [9.934, 8.877, 9.858], [3.579, 0.453, 5.748], [10.461, 4.61, 11.48], [2.006, 3.444, 6.129], [3.788, 9.018, 10.295], [9.753, 10.49, 5.597], [1.272, 7.04, 7.825], [3.737, 8.394, 11.801], [5.799, 8.831, 5.67], [4.372, 10.544, 10.484], [2.869, 7.014, 5.643], [2.577, 1.514, 11.822], [7.788, 0.97, 8.72], [6.238, 1.427, 8.509], [0.658, 9.84, 6.093], [8.145, 4.46, 10.05], [2.009, 0.063, 5.539], [3.101, 4.946, 8.52], [0.725, 9.852, 7.702], [7.996, 0.239, 10.164], [6.524, 10.612, 15.717], [3.978, 0.544, 7.326], [3.627, 3.347, 5.951], [1.207, 5.635, 11.751], [0.752, 0.549, 10.154], [5.976, 8.555, 7.263], [4.214, 4.76, 5.352], [7.401, 4.099, 7.462], [3.397, 4.468, 10.895], [7.615, 8.221, 11.299], [3.855, 2.329, 9.468], [8.848, 4.566, 11.499], [1.701, 5.721, 8.75], [9.57, 2.476, 13.369], [5.874, 8.548, 13.354], [0.806, 9.643, 9.307], [1.53, 6.198, 10.262], [4.566, 9.791, 5.187], [4.319, 6.324, 5.847], [10.63, 1.735, 12.477], [2.16, 5.244, 12.951], [6.93, 4.772, 23.172], [9.518, 3.019, 24.27], [4.267, 10.021, 24.263], [2.695, 4.958, 18.972], [9.52, 10.018, 24.268], [8.371, 1.272, 24.696], [5.521, 6.52, 22.687], [2.799, 6.521, 22.883], [1.684, 4.772, 23.174], [5.35, 6.314, 20.599], [6.706, 4.769, 21.101], [0.552, 3.054, 20.492], [9.517, 6.518, 24.27], [5.561, 4.775, 24.647], [1.274, 8.288, 20.95], [1.552, 4.841, 21.059], [0.311, 8.274, 24.636], [4.09, 9.311, 19.131], [7.041, 3.058, 19.055], [1.684, 8.272, 23.167], [1.242, 9.988, 18.969], [8.369, 4.772, 24.698], [2.131, 8.416, 17.023], [0.31, 4.767, 24.644], [0.421, 7.078, 12.253], [1.428, 1.288, 21.119], [8.424, 7.42, 15.959], [2.309, 8.321, 19.049], [1.158, 0.379, 15.487], [6.933, 8.267, 23.168], [1.648, 4.656, 16.65], [2.797, 3.024, 22.887], [6.857, 1.209, 21.028], [1.721, 3.27, 18.977], [3.637, 6.817, 19.73], [0.272, 3.014, 22.688], [5.59, 3.02, 20.571], [8.051, 6.518, 22.876], [6.339, 8.277, 20.857], [5.518, 3.03, 22.687], [6.934, 1.272, 23.169], [2.796, 10.022, 22.875], [0.196, 10.265, 20.509], [5.56, 1.273, 24.635], [7.944, 1.18, 19.253], [5.239, 10.237, 20.503], [8.371, 8.265, 24.696], [1.258, 6.477, 18.894], [8.046, 3.023, 22.882], [3.12, 8.275, 24.694], [9.637, 1.657, 20.119], [4.267, 3.023, 24.273], [4.277, 4.461, 20.227], [1.681, 1.271, 23.169], [8.992, 7.376, 20.486], [3.12, 1.27, 24.694], [8.853, 6.706, 17.904], [0.269, 10.023, 22.683], [5.561, 8.272, 24.64], [7.762, 8.177, 19.181], [8.044, 4.945, 18.691], [3.12, 4.775, 24.704], [4.269, 6.522, 24.272], [10.635, 6.387, 20.577], [5.52, 10.017, 22.68], [6.459, 10.257, 18.865], [6.58, 6.366, 19.064], [9.603, 4.636, 20.02], [0.276, 6.517, 22.69], [4.204, 4.836, 17.561], [0.311, 1.267, 24.642], [8.043, 10.019, 22.886], [7.184, 8.398, 17.186], [6.939, 5.016, 16.826], [8.228, 0.453, 15.746], [8.321, 5.862, 12.307], [4.752, 4.877, 14.841], [7.012, 6.628, 14.725], [8.516, 3.289, 12.472], [3.708, 10.545, 16.337], [7.041, 7.135, 12.863], [5.26, 9.366, 17.209], [3.376, 8.756, 14.365], [9.464, 4.014, 17.315], [4.191, 4.395, 12.73], [8.677, 1.42, 14.267], [0.818, 8.436, 14.676], [10.497, 8.554, 13.132], [8.917, 9.841, 19.527], [2.33, 9.624, 15.68], [8.833, 7.977, 13.836], [10.329, 3.368, 14.528], [4.373, 1.466, 20.396], [4.857, 7.316, 16.511], [10.553, 4.482, 16.0], [9.985, 6.078, 15.517], [9.127, 9.441, 15.876], [9.338, 9.829, 12.234], [8.519, 1.347, 17.245], [4.45, 0.19, 13.033], [5.283, 5.59, 16.351]]}, "run_times": ["melt and quench of 2 cells with the learned potential PET-MAD, 64 runs (173 atoms): 2,756 to 6,761 s each on 4 vCPUs (AMD EPYC, Intel Xeon).", "r²SCAN relaxation, 127 runs (173 atoms): 136 to 1,190 s each on 16 vCPUs (AMD EPYC, Intel Xeon).", "HSE06 single point, 4 runs (173 atoms): 491 to 932 s each on 16 vCPUs (AMD EPYC, Intel Xeon)."]}